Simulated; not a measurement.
{"formula": "YNi6Sn6", "space_group": "Immm", "property": "orbital make-up of the electronic states", "method": {"name": "r²SCAN, with Löwdin's projections of the states", "program": "our DFT code", "known_error": "In our tests on 61 crystals, our DFT code and VASP agreed within 0.05 eV on a centre and 1 point on a share nine times in ten, but another choice of orbitals often changes a share by 10 to 60% of itself, and typically moves a centre by 0.1 eV, or by 0.3 for an early metal's d and 0.7 for a metal's p."}, "notes": ["Our DFT code projects the states on free atoms' orbitals, made orthogonal by Löwdin's method, and our own script averages over energy, so counts and shares are approximate.", "A shell's centre is the mean energy of the middle 80% of its filled states, over all its element's atoms, and its marks are the means around their 10% and 90% points. Its count includes its share of the bonds, so a formally empty shell has one too.", "Energies are from the Fermi level, and states are counted down to −12 eV, or −17 for Y 4d, Sn 5s and Sn 5p. A shell may have gaps between its marks, so its centre is a mean and needn't be a level. Weight in a distant band can pull a mark far out, and the centre too.", "Densities of states are of both spins, and are converged to about 5%, except beside narrow peaks and in dips. Those at the Fermi level are averaged over about 0.1 eV, so beside a steep edge they take in its tail.", "The rest of the states lies in shells that aren't named, such as most elements' outer s, or in no orbital, as between the atoms. Most metals' empty p shells aren't projected on, so their neighbours' counts and shares take in part of that weight.", "The d shell of Y is wide enough to take in part of the neighbours' states, so its weight in the filled states and at the Fermi level can be too high.", "These states are calculated without spin–orbit coupling, which would split Sn 5p."], "structure": {"cell": {"a": 5.42, "b": 8.561, "c": 9.295}, "sites": [["Y", "2a", 0, 0, 0], ["Ni", "4h", 0, 0.2489, 0.5], ["Ni", "8k", 0.25, 0.25, 0.25], ["Sn", "4g", 0, 0.3367, 0], ["Sn", "4i", 0, 0, 0.3357], ["Sn", "4j", 0.5, 0, 0.1677]], "relaxed_in": "r²SCAN", "starting_structure": "a calculated one from the Alexandria database"}, "values": {"filled_shells": {"Y 4d": {"electrons_per_atom": 2.5, "centre_eV": -3.03, "lower_mark_eV": -7.8, "upper_mark_eV": -0.3}, "Ni 3d": {"electrons_per_atom": 8.9, "centre_eV": -1.85, "lower_mark_eV": -3.3, "upper_mark_eV": -0.8}, "Sn 5s": {"electrons_per_atom": 1.4, "centre_eV": -7.97, "lower_mark_eV": -10.8, "upper_mark_eV": -3.5}, "Sn 5p": {"electrons_per_atom": 2.8, "centre_eV": -3.86, "lower_mark_eV": -8.1, "upper_mark_eV": -1.1}}, "states_at_the_fermi_level_per_eV_per_atom": 0.38, "mean_states_per_eV_per_atom_in_ranges_from_the_fermi_level": {"−1.5 to 0 eV": 1.27, "−0.3 to 0 eV": 0.71, "0 to 0.3 eV": 0.38, "0 to 1.5 eV": 0.34}, "shares_at_the_fermi_level_percent": {"Ni 3d": 59, "Sn 5p": 23, "Y 4d": 11, "Sn 5s": 4, "the rest": 4}, "states_at_the_fermi_level_per_eV_per_atom_of_its_element": {"Y 4d": 0.54, "Ni 3d": 0.49, "Sn 5s": 0.032, "Sn 5p": 0.19}}, "ground_state": {"method": "r²SCAN", "program": "our DFT code", "energy_above_hull_meV_per_atom": 78, "magnetic_order": "none"}, "notes_on_the_results": {"notes": ["Within 1.5 eV of the Fermi level the density of states, per eV and atom and averaged over about 0.1 eV, is highest (3.01) at −1.30 eV. It stays above half of that from −1.48 to −0.98 eV. Within 1.5 eV of the Fermi level it is lowest (0.29) at +1.10 eV."]}, "run_times": {"this_property": ["Our DFT code, r²SCAN single point with density of states (13 atoms, 8×8×8 k-mesh, 14×14×14 k-mesh for the density of states): 1.8 min on 16 vCPUs (Intel Xeon)."]}}